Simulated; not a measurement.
{"title": "Diffusion of Ru through Cu, by vacancies", "series": ["Guests in Cu, on the host's site", "Ru in elemental metals, on the host's site"], "method": "Plane-wave PAW DFT in our DFT code, in a neutral periodic cell of the ideal crystal, of fixed size, at 0 K, with no zero-point energy or spin–orbit coupling. The learned potential PET-MAD-S 1.6 proposed starting structures, and gives none of the values. r²SCAN relaxed them with quicker settings: a 2×2×2 k-mesh, a smearing of 0.2 eV, coarser grids, larger cores for a host's late metals, and plane waves that fade out around 390 eV. r²SCAN's energies are single points at those structures, on a 6×6×6 mesh (interpolated from a coarser one) with that cutoff at 450 eV and a search for lower electronic and magnetic states, and are extrapolated from a smearing of 0.1 eV to none. PBEsol, RPBE and optB86b-vdW gave single points on the coarse mesh, with spin only where r²SCAN has moments and with those structures stretched to each one's own lattice, and take r²SCAN's correction for the mesh.", "search": "The potential found 3 forms and tried 24 paths between them. r²SCAN then made 4 relaxations, screened the saddles that could matter by single points, and made 2 climbing-image elastic bands, from bent starts. No saddle's vibrations were calculated. The search allows one vacancy, within 4.6 Å of the guest, and at most one host atom on a wrong site, so it leaves out clusters of vacancies. This is diffusion through the perfect lattice, while in a real film grain boundaries are often much faster.", "definitions": "The migration barrier is the highest saddle of the lowest path found on which the guest can travel without end, over the defect's lowest form. The pair has to travel as a whole, so the vacancy must also get round the guest, or leave it and come back. A binding energy is positive where the two attract. The activation energies are the highest saddle over the lone guest on its site, with and without the cost of making the vacancy, and hold at low temperature while few guests are paired. But where a vacancy costs less than the binding energy, most guests on these sites are paired in equilibrium, so the one with equilibrium vacancies counts from the pair, and equals the migration barrier. Clusters aren't allowed for. A guest that prefers another sort of site has to pay that difference too. A removed host atom joins the host. A relaxation volume is by how much the defect would swell a free crystal, and directions are on the conventional cell's three axes.", "known_errors": "Against measurements, the main method's activation energies were 7% off on average (0.23 eV, and at worst 32% too low, for Pt in Pt) for self-diffusion in 9 metals, and 6% off on average (0.22 eV, and at worst 17% too high, for Al in Zr) for 14 solutes in Ni, W, Ti and Zr. Differences between guests in one host were off by 0.28 eV, which is 74% of their mean size, and 10 of the 11 over 0.3 eV had the right sign. That misses our mark for the differences. The barrier wasn't checked apart from the other terms. In tests, a final mesh 1.6 times as dense moved 9 barriers by 0.01 eV on average (0.4% of their size, and 0.03 eV at most), and 21 vacancies' formation energies by 0.03 eV on average (1.4% of their size, and 0.13 eV at most). Cells of twice the size moved 14 barriers by 0.09 eV on average (3.0% of their size, and 0.39 eV at most), and 12 vacancies' formation energies by 0.07 eV on average (2.3% of their size, and 0.29 eV at most). VASP in our DFT code's place moved 7 barriers by 0.01 eV on average (0.3% of their size, and 0.02 eV at most), and 4 vacancies' formation energies by 0.01 eV on average (0.3% of their size, and 0.02 eV at most). The search can miss a lower path or form. Of 53 routes that a test searched again, twice as hard and with other potentials, 4 ended with a saddle or a resting form over 0.1 eV lower, and 2 with one that much higher, by up to 23% of the barrier. Binding energies are less sure in proportion. The denser mesh moved 7 of them by 0.03 eV on average (9% of their size, and 0.06 eV at most), and the larger cells moved 10 by 0.04 eV (10%, and 0.14 eV at most).", "host": {"name": "Cu", "structure": "face-centred cubic", "space_group": "Fm-3m (225)", "r²SCAN lattice constants, Å": [3.576, 3.576, 3.576], "r²SCAN bulk modulus, GPa": 162, "supercell": "108 sites, at least 10.73 Å from their images"}, "values": {"migration barrier, eV": {"r²SCAN": 1.22, "PBEsol": 1.29, "RPBE": 1.17, "optB86b-vdW": 1.19}, "vacancy's formation energy, eV": {"r²SCAN": 1.16, "PBEsol": 1.25, "RPBE": 0.96, "optB86b-vdW": 1.14}, "activation energy with equilibrium vacancies, eV": {"r²SCAN": 2.37, "PBEsol": 2.54, "RPBE": 2.12, "optB86b-vdW": 2.32}, "binding energy of the lowest pair, eV": {"r²SCAN": 0.01, "PBEsol": 0.0, "RPBE": 0.01, "optB86b-vdW": 0.01}, "activation energy at a fixed concentration of vacancies, eV": {"r²SCAN": 1.21, "PBEsol": 1.28, "RPBE": 1.15, "optB86b-vdW": 1.18}, "r²SCAN binding energy of a pair 4.38 Å apart, partly with the quicker settings, eV": 0.01, "the path's highest hop that moves the guest": {"in which": "the guest moves 2.38 Å", "its top over the lowest pair, eV": {"r²SCAN": 1.22, "PBEsol": 1.29, "RPBE": 1.17, "optB86b-vdW": 1.19}}, "directions": "That barrier is for travel in all three dimensions.", "agreement": "r²SCAN, PBEsol, RPBE and optB86b-vdW put the migration barrier from 1.17 to 1.29 eV, a spread of 10% of r²SCAN's value."}, "rates": {"about": "Each is log₁₀ of a rate in s⁻¹, as ν exp(−E/kT) with that functional's energy. ν is 3 THz, the frequency in a sine-shaped well of the limiting hop's r²SCAN height, length and mass. That leaves out the entropy and the number of equivalent hops, which can add two or more decades, and an error of 0.1 eV is 0.75 decades at 400 °C.", "one pair's passages over the highest saddle": {"100 °C": {"r²SCAN": -4.0, "PBEsol": -4.9, "RPBE": -3.3, "optB86b-vdW": -3.6}, "400 °C": {"r²SCAN": 3.3, "PBEsol": 2.8, "RPBE": 3.7, "optB86b-vdW": 3.6}, "800 °C": {"r²SCAN": 6.7, "PBEsol": 6.4, "RPBE": 7.0, "optB86b-vdW": 6.9}}, "one guest atom's, with equilibrium vacancies": {"100 °C": {"r²SCAN": -19.5, "PBEsol": -21.8, "RPBE": -16.1, "optB86b-vdW": -18.9}, "400 °C": {"r²SCAN": -5.3, "PBEsol": -6.5, "RPBE": -3.4, "optB86b-vdW": -4.9}, "800 °C": {"r²SCAN": 1.3, "PBEsol": 0.6, "RPBE": 2.5, "optB86b-vdW": 1.6}}}, "the lowest form, in r²SCAN": {"form": "The guest is on a site of Cu, 0.01 Å from its centre. Empty site: Cu (3.6 Å from the guest).", "guest's nearest atoms' distances, Å": {"Cu": [2.55, 2.55, 2.55, 2.55, 2.55, 2.55, 2.55, 2.55, 2.56, 2.56, 2.56, 2.56]}, "guest's Bader charge, e": -0.25, "guest's Bader volume, Å³": 15.2, "guest's moment, μB": 0.0, "relaxation volume, Å³": -0.5, "atoms around the guest (x y z from it, Å)": "Cu 0.00 -1.78 1.82; Cu -1.78 0.00 1.82; Cu 1.78 0.00 1.82; Cu 0.00 1.79 1.82; Cu 1.80 -1.81 0.00; Cu -1.81 -1.81 0.00; Cu 1.81 1.81 0.00; Cu -1.81 1.81 0.00; Cu 1.81 0.00 -1.81; Cu 0.00 -1.81 -1.81; Cu -1.81 0.00 -1.81; Cu 0.00 1.81 -1.81"}, "the highest saddle, in r²SCAN": {"on a hop in which": "the guest moves 2.38 Å", "guest's nearest atoms' distances, Å": {"Cu": [2.41, 2.41, 2.41, 2.41, 2.73, 2.73, 2.74, 2.74]}, "guest's Bader charge, e": -0.02, "guest's Bader volume, Å³": 17.6, "guest's moment, μB": 1.43, "relaxation volume, Å³": 0.5, "guest's moment in the other methods, μB": {"PBEsol": 0.0, "RPBE": 0.35, "optB86b-vdW": 0.0}, "atoms around the guest (x y z from it, Å)": "Cu -0.95 2.00 0.95; Cu 0.95 2.00 -0.95; Cu -0.95 -2.00 0.95; Cu 0.95 -2.00 -0.95; Cu -2.60 -0.01 0.86; Cu -0.86 -0.01 2.60; Cu 0.86 -0.01 -2.60; Cu 2.60 -0.01 -0.86; Cu 0.88 1.77 2.63; Cu -2.63 1.77 -0.88; Cu 2.63 1.77 0.87; Cu -0.87 1.77 -2.63; Cu 0.88 -1.78 2.63; Cu -2.63 -1.78 -0.88; Cu 2.63 -1.78 0.87; Cu -0.87 -1.78 -2.63"}, "path": {"about": "Energies here are r²SCAN's with the quicker settings, over form A, which is the lowest with the final ones. These hops can be repeated without end, and each round advances the guest by 1.26 Å along [1 1 0] on average.", "forms": {"A": {"energy, eV": 0.0, "form": "The guest is on a site of Cu, 0.01 Å from its centre. Empty site: Cu (3.6 Å from the guest)."}, "B": {"energy, eV": 0.12, "form": "The guest is on a site of Cu, 0.07 Å from its centre. Empty site: Cu (2.5 Å from the guest)."}}, "hops": [{"from": "A", "to": "B", "in which": "an atom of Cu moves 2.46 Å", "top, eV": 0.82}, {"from": "B", "to": "B", "in which": "the guest moves 2.38 Å", "top, eV": 1.18}, {"from": "B", "to": "A", "in which": "an atom of Cu moves 2.46 Å", "top, eV": 0.82}]}, "run_times": ["r²SCAN relaxation of the perfect supercell, in our DFT code (108 atoms): 44 s on 16 vCPUs (AMD EPYC).", "r²SCAN single points at the full cutoff, on the fine mesh with a search for lower electronic states, and on the coarse mesh, in our DFT code, 4 runs (107 to 108 atoms): 659 to 1,082 s each on 16 vCPUs (AMD EPYC).", "single points in PBEsol, RPBE, optB86b-vdW, in our DFT code, 4 runs (107 to 108 atoms): 155 to 1,461 s each on 8 vCPUs (AMD EPYC).", "relaxations of a reference crystal or molecule in each functional, in our DFT code, 4 runs (1 to 2 atoms): 6 to 13 s each on 8 vCPUs (AMD EPYC).", "a search for forms and paths with the learned potential PET-MAD-S 1.6, which only proposes structures (107 atoms): 513 s on 8 vCPUs (AMD EPYC).", "a stretch of the search for the lowest path, which is many r²SCAN relaxations and elastic bands, in our DFT code, 2 runs (107 atoms): 1 to 2,991 s each on 16 vCPUs (AMD EPYC).", "a search for single sites' forms with the learned potential PET-MAD-S 1.6, which only proposes structures, 2 runs (107 to 108 atoms): 127 to 131 s each on 4 vCPUs (AMD EPYC, Intel Xeon).", "r²SCAN relaxations of one site, in our DFT code, 2 runs (107 to 108 atoms): 48 to 153 s each on 8 vCPUs (AMD EPYC).", "r²SCAN single points at the full cutoff, on the fine mesh with a search for lower electronic states, and on the coarse mesh, in our DFT code (108 atoms): 686 s on 32 vCPUs (AMD EPYC)."]}